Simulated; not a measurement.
{"formula": "FeAl3", "space_group": "Cmcm", "property": "plasma frequency and Fermi velocity", "method": {"name": "r²SCAN", "program": "The DFT code and BoltzTraP2 26.3.1", "known_error": "In our tests on 28 metals, its plasma frequencies missed the measured ones by 13% in the median and were mostly too high, most of all in the magnets Fe and FeSn, at 1.7 and 2.6 times the measured."}, "notes": ["BoltzTraP2 interpolated the bands from 710 irreducible k-points. The sums over the Fermi surface are at 300 K, without spin–orbit coupling. The plasma frequency is Drude's, unscreened. All electrons are taken to have one mean free path λ, which isn't calculated. Correlations that make electrons heavier are left out.", "These are the figures of the magnetic order that is given, and can change much with that order.", "The remaining notes are on the crystal's structure and ground state.", "The crystal's structure is within 0.1 Å of space group P6_3/mmc.", "r²SCAN puts the magnetic metals Cr, Fe and Co too low in energy beside many of their compounds, so one that has been made can seem unstable, most of all where that element is among its competing phases.", "r²SCAN can give a metal moments that are too large, or that the real one lacks, and can choose the wrong order."], "caution": "The crystal's structure or ground state is in some doubt; see the notes after the results.", "structure": {"cell": {"a": 4.135, "b": 7.071, "c": 7.699}, "sites": [["Fe", "4c", 0, 0.1645, 0.25], ["Al", "4c", 0, 0.4995, 0.25], ["Al", "8f", 0, 0.1669, 0.5771]], "relaxed_in": "r²SCAN", "starting_structure": "a calculated one from the Alexandria database"}, "values": {"plasma_frequency_eV": 2.98, "rms_fermi_velocity_1e5_m_per_s": 3.74, "resistivity_times_mean_free_path_1e-16_ohm_m2": 21.8, "lowest_plasma_frequency_eV": 2.02, "highest_plasma_frequency_eV": 3.73, "resistivity_times_mean_free_path_along_best_axis_1e-16_ohm_m2": 14.7, "resistivity_times_mean_free_path_along_worst_axis_1e-16_ohm_m2": 41.2}, "ground_state": {"method": "r²SCAN", "program": "dft", "energy_above_hull_meV_per_atom": 28, "magnetic_order": "antiferromagnetic"}, "notes_on_the_results": {"notes": ["The plasma frequency is 3.73 eV along a, 2.95 along b and 2.02 along c, with a root mean square of 2.98. On their own k-mesh, these sums have 0.34 states per eV and atom at the Fermi level.", "The resistivity times λ is 14.7 × 10⁻¹⁶ Ω m² along a, 22.2 along b and 41.2 along c, with a harmonic mean of 21.8.", "The remaining notes are on the crystal's structure and ground state.", "The crystal's relaxation moved far from the starting structure.", "The crystal's relaxation began in space group Pnma with 16 atoms in the primitive cell, and ended within 0.03 Å of the higher symmetry of space group Cmcm.", "Another structure of this formula, one built by analogy with a form of FeGa₃, in space group P4_2/mnm, lies 9 meV per atom below the crystal."]}, "run_times": {"this_property": ["r²SCAN single point with band energies, 5 runs (16 atoms, 400 k-points, spin-polarised): from 49 s (bands at 103 k-points) to 75 s (bands at 320 k-points) on 16 vCPUs (AMD EPYC), summing to 5.0 min.", "BoltzTraP2, band interpolation and Boltzmann transport, 3 runs (16 atoms, 12 bands): from 5 s (103 irreducible k-points) to 7 s (710 irreducible k-points) on 4 vCPUs (AMD EPYC), summing to 18 s.", "Together these used 80 vCPU-minutes."]}}